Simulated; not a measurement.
{"formula": "ScRh3Ge2", "space_group": "P6_3/mmc", "property": "optical response and colour of a metal", "method": {"name": "r²SCAN", "program": "dft", "known_error": "In our tests on 21 metals, its reflectance near 633 nm missed the measured one by 4 percentage points in the median, but by 19 to 28 in copper, TiN and AuAl₂, and in an earlier test by 38 in VN."}, "notes": ["The spectrum is that of independent particles, without local fields or spin–orbit coupling. The free electrons' damping isn't calculated, but taken as 0.1 eV. The transitions between bands are smeared by 0.1 eV, and their lifetimes, which would smooth peaks and dips, are left out.", "A reflectance is a flat surface's at normal incidence, and the colour is that of its mirror reflection in daylight. They and ε are means over polarisations. The film is free-standing and has that mean ε, and the sunlight is AM1.5G. The sphere is far smaller than the wavelength, and a value for a range is a mean over photon energy. The dip is the lowest clear local minimum from 390 to 750 nm, and its place is only rough.", "The lowest plasmon is taken as the first energy at which ε₁ rises through zero with an ε₂ under 2, or under 5 if that zero is sharp. The strongest peak of energy loss can lie far higher. Over 8 eV ε₁ often grazes zero, so the plasmon can be many eV wide, and another zero could have counted. Its energy hasn't been tested against measurement."], "structure": {"cell": {"a": 4.239, "c": 11.671}, "sites": [["Sc", "2b", 0, 0, 0.25], ["Rh", "2a", 0, 0, 0], ["Rh", "4f", "1/3", "2/3", 0.1238], ["Ge", "4f", "1/3", "2/3", 0.5949]], "relaxed_in": "r²SCAN", "starting_structure": "a calculated one from the Alexandria database"}, "values": {"unscreened_plasma_energy_of_free_electrons_eV": 5.09, "least_unscreened_plasma_energy_over_polarisations_eV": 3.11, "polarisation_of_plasmon_and_onset": "across c", "lowest_plasmon_eV": 20.46, "interband_onset_eV": null, "reflectance_percent": {"450 nm": 43, "550 nm": 45, "633 nm": 48, "650 nm": 49}, "permittivity_at_633_nm": {"ε1": 2.3, "ε2": 16}, "dip_in_reflectance": {"wavelength_nm": 440, "reflectance_percent": 43}, "interband_ε2": {"0.5 eV": 38, "0.75 eV": 12, "1 eV": 23, "1.25 eV": 25, "1.5 eV": 21, "2 eV": 16, "3 eV": 17, "5 eV": 7.9}, "colour_CIELAB": {"L*": 73, "a*": 3, "b*": 1, "C*": 3}, "sunlight_absorbed_by_an_opaque_piece_percent": 45, "daylight_through_a_10_nm_film_percent": 29, "width_of_hyperbolic_range_eV": 0.0, "absorption_of_a_small_sphere_in_water_um2_per_um3": {"400 to 700 nm": 14, "700 to 1350 nm": 5.9}, "mean_interband_ε2_from_800_to_2500_nm": 21}, "ground_state": {"method": "r²SCAN", "program": "dft", "energy_above_hull_meV_per_atom": 9, "magnetic_order": "none"}, "notes_on_the_results": {"notes": ["The free electrons' plasma energy is 5.09 eV (5.8 across c and 3.1 along c). The plasmon is given for light polarised across c, where the crystal conducts best. That polarisation's ε₁ first rises through zero at 1.94 eV, but with an ε₂ of 13 that is too damped to count as a plasmon. The lowest zero that is sharp, or has little loss, is the plasmon at 20.46 eV.", "Up to 8 eV, the mean ε₂ of the transitions between bands has local peaks of 27 at 1.2 eV and 18 at 3.2 eV. For light polarised across c, the ε₂ of the transitions between bands is already over 1 at 0.3 eV, the lowest energy that is looked at, so no onset is given. A clear window, in which it stays under 1 just above the plasmon, is looked for only where the plasmon lies under 5 eV.", "At 633 nm, depending on the polarisation, it reflects 46% across c and 52% along c, a contrast of 6 points.", "The absorption of a small sphere of it in water has no strong, clear peak between 0.5 and 5 eV, but rises to 62 μm² per μm³ by 5 eV. The sphere's plasmon needs ε₁ near −3.5 and a small ε₂.", "From 0.71 eV to 1.93 eV, ε₁ is negative for one polarisation and positive for another, and that is the widest of several such stretches. But to count as hyperbolic it has to be larger in size than ε₂ in both, and no such range is 0.05 eV wide. Within that stretch it comes nearest at 0.86 eV, where ε is −19 + 20i across c and 15 + 17i along c."]}, "run_times": {"this_property": ["r²SCAN single point with independent-particle optics (12 atoms, 400 k-points, 188 bands, k·p interpolation between the k-points): 2.2 min on 4 vCPUs (AMD EPYC)."]}}